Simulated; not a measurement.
{"formula": "Zr9Nb4O3", "space_group": "P6_3/mmc", "property": "electric field gradients and quadrupole couplings", "method": {"name": "r²SCAN", "program": "dft", "known_error": "In our tests on 74 crystals, 83 quadrupole couplings of various elements lay typically 10% from the measured ones, and within 25% four times in five, though small ones can be far off."}, "notes": ["The gradients are for atoms at rest. Vzz is the tensor's principal value of largest size. A coupling is the size of eQVzz/h, for the isotope's tabulated quadrupole moment Q (Stone, IAEA, INDC(NDS)-0833, 2021). A site's number counts its element's sites in the structure's order."], "caution": "Some of these results are doubtful; see the notes after them.", "values": {"sites": {"Zr1": {"Vzz_1e21_V_per_m2": 1.52, "asymmetry": 0.35, "isotope": "91Zr", "quadrupole_coupling_size_MHz": 6.48, "highest_NQR_line_MHz": 1.9}, "Zr2": {"Vzz_1e21_V_per_m2": -2.69, "asymmetry": 0.27, "isotope": "91Zr", "quadrupole_coupling_size_MHz": 11.4, "highest_NQR_line_MHz": 3.38}, "Nb1": {"Vzz_1e21_V_per_m2": 14.8, "asymmetry": 0.0, "Vzz_axis": "along c", "isotope": "93Nb", "quadrupole_coupling_size_MHz": 114, "highest_NQR_line_MHz": 19.0}, "Nb2": {"Vzz_1e21_V_per_m2": -1.91, "asymmetry": 0.6, "Vzz_axis": "at right angles to c", "isotope": "93Nb", "quadrupole_coupling_size_MHz": 14.8, "highest_NQR_line_MHz": 2.39}, "O": {"Vzz_1e21_V_per_m2": 1.11, "asymmetry": 0.1, "isotope": "17O", "quadrupole_coupling_size_MHz": 0.688, "highest_NQR_line_MHz": 0.206}}}, "structure": {"cell": {"a": 8.78, "c": 8.6}, "sites": [["Zr", "6h", 0.4535, 0.907, 0.25], ["Zr", "12k", 0.2085, 0.417, 0.5618], ["Nb", "2a", 0, 0, 0], ["Nb", "6h", 0.1107, 0.2214, 0.25], ["O", "6g", 0.5, 0, 0]], "relaxed_in": "r²SCAN", "starting_structure": "a guess, made by putting other elements into another crystal's structure, and relaxing or resizing it with learned potentials"}, "ground_state": {"method": "r²SCAN", "program": "dft", "energy_above_hull_meV_per_atom": 0, "magnetic_order": "none"}, "notes_on_the_results": {"notes": ["At Nb2, a coarser mesh of k-points changes the gradient by 6%.", "By Löwdin's projections, Nb1's d orbitals hold 4.49 electrons, and dxy + dx²−y² − (dxz + dyz)/2 − dz² is −0.17, with z along the axis of Vzz; Nb2's d orbitals hold 4.42 electrons, and dxy + dx²−y² − (dxz + dyz)/2 − dz² is +0.10, with z along the axis of Vzz. These counts move charge from anions to cations, so they compare only between sites with like neighbours, and to about 0.03 electron. A positive imbalance makes Vzz more positive, but uneven p orbitals, which aren't counted, often outweigh it.", "At Zr1, Zr2 and O, a coarser mesh of k-points may change the gradient by up to a quarter, or by 0.04 × 10²¹ V/m² where it is small."]}, "run_times": {"this_property": ["r²SCAN single point with electric field gradients, 2 runs (32 atoms): 18 s (6×6×6 k-mesh) and 31 s (5×5×5 k-mesh) on 16 vCPUs.", "r²SCAN single point (32 atoms, 6×6×6 k-mesh): 60 s on 16 vCPUs (Intel Xeon).", "Together these used 29 vCPU-minutes."]}}